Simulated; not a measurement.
{"formula": "SrSnP", "space_group": "P4/nmm", "property": "orbital make-up of the electronic states", "method": {"name": "r²SCAN+rVV10, with Löwdin's projections of the states", "program": "our DFT code", "known_error": "In our tests on 61 crystals, our DFT code and VASP agreed within 0.05 eV on a centre and 1 point on a share nine times in ten, but another choice of orbitals often changes a share by 10 to 60% of itself, and typically moves a centre by 0.1 eV, or by 0.3 for an early metal's d and 0.7 for a metal's p."}, "notes": ["Our DFT code projects the states on free atoms' orbitals, made orthogonal by Löwdin's method, and our own script averages over energy, so counts and shares are approximate.", "A shell's centre is the mean energy of the middle 80% of its filled states, over all its element's atoms, and its marks are the means around their 10% and 90% points. Its count includes its share of the bonds, so a formally empty shell has one too.", "Energies are from the Fermi level, and states are counted down to −17 eV. A shell may have gaps between its marks, so its centre is a mean and needn't be a level. Weight in a distant band can pull a mark far out, and the centre too.", "Densities of states are of both spins, and are converged to about 5%, except beside narrow peaks and in dips. Those at the Fermi level are averaged over about 0.1 eV, so beside a steep edge they take in its tail.", "The rest of the states lies in shells that aren't named, such as most elements' outer s, or in no orbital, as between the atoms. Most metals' empty p shells aren't projected on, so their neighbours' counts and shares take in part of that weight.", "The empty d shell of Sr is projected on for the shares, and not for the counts.", "The d shell of Sr is wide enough to take in part of the neighbours' states, so its weight at the Fermi level can be too high.", "These states are calculated without spin–orbit coupling, which would split Sn 5p."], "values": {"filled_shells": {"Sn 5s": {"electrons_per_atom": 1.5, "centre_eV": -7.3, "lower_mark_eV": -10.5, "upper_mark_eV": -2.9}, "Sn 5p": {"electrons_per_atom": 2.5, "centre_eV": null, "lower_mark_eV": null, "upper_mark_eV": -0.9}, "P 3p": {"electrons_per_atom": 4.5, "centre_eV": -2.05, "lower_mark_eV": -4.0, "upper_mark_eV": -0.9}}, "states_at_the_fermi_level_per_eV_per_atom": 0.27, "mean_states_per_eV_per_atom_in_ranges_from_the_fermi_level": {"−1.5 to 0 eV": 0.37, "−0.3 to 0 eV": 0.27, "0 to 0.3 eV": 0.27, "0 to 1.5 eV": 0.21}, "shares_at_the_fermi_level_percent": {"Sn 5p": 43, "P 3p": 36, "Sr 4d": 13, "Sn 5s": 5, "the rest": 3}, "states_at_the_fermi_level_per_eV_per_atom_of_its_element": {"Sr 4d": 0.1, "Sn 5s": 0.044, "Sn 5p": 0.35, "P 3p": 0.3}}, "structure": {"origin_choice": 2, "cell": {"a": 4.356, "c": 8.941}, "sites": [["Sr", "2c", 0.25, 0.25, 0.1672], ["Sn", "2c", 0.25, 0.25, 0.5517], ["P", "2c", 0.25, 0.25, 0.8263]], "relaxed_in": "r²SCAN+rVV10", "starting_structure": "a calculated one from the Materials Project"}, "ground_state": {"method": "r²SCAN+rVV10", "program": "our DFT code", "energy_above_hull_meV_per_atom": 0, "magnetic_order": "none"}, "notes_on_the_results": {"notes": ["Part of Sn 5p lies far down, among the s bands, which pull its lower mark down to −8.4 eV, and can pull its centre too, which comes out at −3.26 eV, so neither is given as a value.", "Within 1.5 eV of the Fermi level the density of states, per eV and atom and averaged over about 0.1 eV, is highest (0.55) at the lower end of that range. Within 1.5 eV of the Fermi level it is lowest (0.15) at +0.85 eV."]}, "run_times": {"this_property": ["Our DFT code, r²SCAN+rVV10 single point with density of states, 2 runs (6 atoms, 256 k-points, 1,800-point k-mesh for the density of states): 14 to 16 s each on 16 vCPUs (AMD EPYC).", "Of these, the runs added for the analysis of the shells used 3.7 vCPU-minutes.", "Of these, the runs added for the analysis of the Fermi level used 4.3 vCPU-minutes."]}}